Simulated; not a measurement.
{"formula": "BaAgAsSe3", "space_group": "C2/m", "property": "Bader charges", "method": {"name": "r²SCAN+rVV10, with Bader's analysis of the density", "program": "our DFT code", "known_error": "In our tests on over 100 crystals, our DFT code's and VASP's mean charges of an element differed by 0.01 e in the median, and by about 0.3 e at most, in perchlorates, where our DFT code's match a calculation with all the electrons."}, "notes": ["Sites are numbered by element in the order of the structure's list, and are given only where an element's atoms differ by 0.05 e or more.", "A Bader charge is not an oxidation state: in a salt it's usually smaller, and in an alloy it also counts how the atoms share the space.", "Our own script averages the atoms' charges, and gives any maximum of the density on a bond between two like atoms of a non-metal or metalloid to those atoms.", "The remaining notes are on the crystal's structure and ground state.", "r²SCAN+rVV10 puts Cu's and Ag's filled d levels too high, so such a compound's gap is typically 0.6 to 1.1 eV too narrow, and can close."], "values": {"mean_charges_e": {"Ag": 0.31, "Ba": 1.49, "As": 0.45, "Se": -0.75}, "charges_of_unlike_sites_e": {"Se1": -0.67, "Se2": -0.79}, "mean_basin_volumes_Å3": {"Ag": 22.2, "Ba": 28.1, "As": 22.3, "Se": 31.6}}, "structure": {"cell": {"a": 10.785, "b": 7.603, "c": 8.887, "beta": 113.32}, "sites": [["Ag", "4g", 0, 0.1934, 0], ["Ba", "4i", 0.2078, 0, 0.6751], ["As", "4i", 0.4098, 0, 0.32], ["Se", "4i", 0.239, 0, 0.0578], ["Se", "8j", 0.0462, 0.2474, 0.3066]], "relaxed_in": "r²SCAN+rVV10", "starting_structure": "a calculated one from the Alexandria database"}, "ground_state": {"method": "r²SCAN+rVV10", "program": "our DFT code", "energy_above_hull_meV_per_atom": 78, "magnetic_order": "none"}, "run_times": {"this_property": ["Our DFT code, r²SCAN+rVV10 single point with Bader charges (12 atoms, 147 k-points): 17 s on 16 vCPUs (AMD EPYC)."]}}